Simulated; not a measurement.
{"formula": "Ti5Mn4Pd", "space_group": "P4/mmm", "property": "magnetocrystalline anisotropy and orbital moments", "method": {"name": "r²SCAN with spin–orbit coupling, in the projected form, by second variation, summed by tetrahedra", "program": "dft", "known_error": "On 20 ferromagnetic metals in our tests, given their measured structures and orders, it had the measured easy direction for 16 and the anisotropy constant within a factor of two for 10, but another order can reverse its sign. r²SCAN has no unique form for spins that can tilt. On 60 random magnets with small cells, in the DFT code but with smearing, older PAW data and coarser k-meshes, the spin–orbit part in its multicollinear form, which we trust less, differed from the projected form's by a median of 21%, and had the other sign for 6. In the projected form, second variation came within 10% of self-consistent runs for 56 of the 58 of those that had both."}, "notes": ["The anisotropy is for 0 K, and includes the dipolar energy. We haven't tested the orbital moments against measurements.", "The remaining notes are on the crystal's structure and ground state.", "r²SCAN can give a metal moments that are too large, or that the real one lacks, and can choose the wrong order."], "caution": "The crystal's structure or ground state is in some doubt; see the notes after the results.", "values": {"anisotropy_constant_MJ_per_m3": -0.076, "anisotropy_energy_meV_per_magnetic_atom": -0.033, "easy_plane_at_right_angles_to": "c", "direction_is_clear_of_the_k_point_error": true, "orbital_moments_μB": {"spins along c": {"Ti1": -0.01, "Ti2": -0.007, "Mn1": 0.01, "Mn2": 0.005}, "spins along a": {"Ti1": -0.011, "Ti2": -0.008, "Mn1": 0.011, "Mn2": 0.004}}}, "structure": {"cell": {"a": 3.016, "c": 15.242}, "sites": [["Ti", "1a", 0, 0, 0], ["Ti", "2g", 0, 0, 0.2014], ["Ti", "2g", 0, 0, 0.3876], ["Mn", "2h", 0.5, 0.5, 0.0983], ["Mn", "2h", 0.5, 0.5, 0.2996], ["Pd", "1d", 0.5, 0.5, 0.5]], "relaxed_in": "r²SCAN", "starting_structure": "a calculated one from the Open Quantum Materials Database"}, "ground_state": {"method": "r²SCAN", "program": "dft", "energy_above_hull_meV_per_atom": 0, "magnetic_order": "antiferromagnetic", "kind_of_order_is_decided_in_this_method": false}, "notes_on_the_results": {"notes": ["In the calculated order, spins are parallel out to 12.07 Å, and opposed in all of the Mn1–Mn1 pairs at 12.25 Å and in none at 12.44 Å. That leaves out the Mn atoms with smaller moments. An element's sites are numbered as they come in the structure. The real crystal's pattern can be another.", "Spin–orbit coupling is added to the collinear state by second variation. In r²SCAN the spin moments within atomic spheres are Ti1 ±0.87, Ti2 ±0.56, Ti3 ±0.17, Mn1 ±2.19, Mn2 ±0.41 μB. The magnetic atoms are taken to be those of Mn1.", "The spins lie in the plane at right angles to c. Along c they cost 0.0327 meV per magnetic atom more, so K = −0.076 MJ/m³, to within about 0.004 from the k-points and how they are summed.", "In meV per magnetic atom, the energy along a less that along c is made of −0.0096 from spin–orbit coupling in second variation with smearing, −0.0032 from removing the smearing and −0.0199 from the dipolar fields between the atoms (without a sample's shape). Half the change in each element's spin–orbit energy is Ti +0.0012, Mn −0.0069, Pd −0.0040. That splits what two elements cause together equally between them, and would add up to the first part if second order were exact.", "Orbital moments are means over a site's atoms, projected on orthogonalised (Löwdin) atomic orbitals, in second variation, and positive where parallel to the atom's spin.", "The dipolar part is summed over the spin density of the run without spin–orbit coupling. It leaves out each atom's field on itself, taking an atom to be all the points that lie nearest to it. With touching spheres as the atoms, it would be −0.0193 meV per magnetic atom, in place of −0.0199.", "In its projected form, r²SCAN sees the spin density only along the direction that is being tested, so a tilt of the spins away from that direction has no exchange field.", "The finest k-mesh has 1,296 points. The directions' energies are summed on it by tetrahedra, which have no smearing but converge more slowly with the k-mesh. The density, the spin and orbital moments and the elements' shares have a Gaussian smearing of 0.1 eV. The PAW data and the cutoff, of 528 eV, are the defaults of the DFT code.", "The remaining notes are on the crystal's structure and ground state.", "The magnetic order is undecided, since the lowest states are too close to rank with confidence."]}, "run_times": {"this_property": ["r²SCAN single point (20 atoms, 162 k-points, spin-polarised): 86 s on 8 vCPUs (Intel Xeon).", "NumPy and SciPy, dipolar sum over the spin density: 18 s on 8 vCPUs (Intel Xeon).", "r²SCAN single point with force-theorem magnetic anisotropy, continued from the converged state, 2 runs (20 atoms, 162 k-points, spin-polarised): 3.3 min and 11 min (1,296-point k-mesh for the non-self-consistent bands) on 8 vCPUs (Intel Xeon).", "Together these used 2.2 vCPU-hours."]}}